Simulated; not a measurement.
{"material": "amorphous Ti₅₀Hf₂₅La₂₅ oxide", "nominal_atomic_percent": {"Hf": 8.7, "La": 8.7, "O": 65.22, "Ti": 17.39}, "how_its_cells_were_made": "The learned potential PET-MAD-S 1.6 cooled 6 melts of about 100 atoms (starting temperature 3700 to 4400 K) at 82 to 96 K/ps, with its pressure corrected to DFT's, to 45% of their starting temperature, and then to 300 K in a few ps. VASP, in r²SCAN+rVV10 without spin, then relaxed each glass's atoms and volume at 0 K. Springs kept the hot anions from pairing. So fast a quench leaves more disorder than a real glass has, and the composition may really crystallise or unmix.", "cell": "Number 2 of 5. One cell's values scatter about the glass's.", "atoms_in_the_cell": {"Hf": 8, "La": 10, "O": 67, "Ti": 18}, "structure": {"method": "A learned potential's quench, last relaxed in r²SCAN+rVV10 by our DFT code.", "cubic_cell_side_angstrom": 10.957, "positions_angstrom": {"Hf": [[3.26, 2.06, 8.55], [3.82, 10.43, 10.76], [10.26, 7.83, 5.34], [4.38, 8.45, 2.77], [1.97, 9.21, 8.11], [3.11, 7.09, 10.89], [7.01, 2.28, 7.45], [1.12, 9.45, 2.4]], "La": [[0.25, 0.68, 10.66], [2.02, 0.25, 5.2], [8.85, 5.96, 8.39], [9.36, 3.81, 5.12], [6.81, 8.1, 5.4], [1.2, 6.01, 2.81], [6.07, 0.76, 3.48], [9.38, 9.88, 7.88], [8.06, 9.05, 1.46], [8.71, 3.13, 1.07]], "O": [[2.55, 2.3, 6.56], [2.88, 9.56, 3.36], [9.52, 7.79, 9.78], [5.1, 5.99, 6.6], [5.81, 10.22, 10.09], [10.17, 2.84, 10.22], [0.16, 4.26, 1.44], [8.59, 7.83, 3.85], [9.54, 1.51, 5.25], [1.5, 2.83, 9.18], [4.09, 1.53, 10.56], [7.61, 0.51, 8.17], [2.54, 0.21, 9.1], [6.74, 2.52, 9.5], [4.33, 0.67, 5.05], [0.77, 3.43, 4.31], [3.55, 8.85, 9.47], [0.0, 6.55, 6.93], [2.33, 5.21, 10.94], [10.42, 1.81, 2.09], [2.11, 10.72, 0.93], [6.63, 5.35, 8.94], [2.37, 5.49, 4.97], [2.3, 1.55, 3.16], [4.66, 2.75, 1.84], [5.52, 3.67, 7.15], [8.23, 0.05, 2.88], [9.3, 9.72, 5.39], [1.55, 7.84, 1.08], [6.53, 10.47, 5.59], [5.15, 4.69, 3.95], [0.28, 10.76, 3.64], [2.68, 4.93, 7.42], [10.58, 1.11, 8.19], [0.52, 9.31, 6.7], [8.77, 3.37, 7.67], [8.49, 4.41, 2.94], [8.36, 5.19, 10.83], [5.64, 4.64, 0.68], [4.32, 3.65, 9.41], [0.38, 9.61, 9.46], [6.92, 7.73, 10.22], [8.68, 7.77, 6.88], [3.28, 10.01, 6.77], [4.55, 6.6, 9.52], [7.55, 5.46, 5.65], [2.54, 7.46, 7.15], [0.68, 8.12, 3.87], [4.48, 0.11, 1.75], [10.19, 5.96, 4.29], [5.77, 8.83, 7.61], [6.73, 1.65, 0.73], [7.19, 6.77, 1.79], [0.14, 5.06, 9.25], [0.27, 3.87, 6.84], [5.05, 1.18, 7.72], [9.97, 6.91, 1.61], [10.49, 9.53, 1.01], [6.99, 2.78, 5.37], [8.64, 10.88, 10.55], [3.81, 6.49, 1.98], [4.35, 8.59, 0.73], [1.48, 7.35, 9.46], [6.14, 9.22, 3.08], [4.39, 7.62, 4.66], [1.77, 2.43, 0.77], [2.67, 4.16, 2.61]], "Ti": [[0.89, 2.79, 2.51], [5.42, 2.87, 10.9], [4.32, 4.65, 2.34], [3.5, 6.58, 5.89], [8.86, 6.26, 2.83], [10.51, 2.84, 8.37], [1.79, 3.85, 5.9], [3.25, 1.51, 1.66], [5.0, 5.09, 8.37], [1.02, 4.02, 10.68], [6.86, 6.03, 0.12], [4.98, 10.75, 6.51], [1.28, 6.02, 8.04], [6.1, 4.46, 5.51], [9.51, 0.12, 4.21], [7.12, 0.62, 10.02], [0.01, 8.2, 10.66], [5.48, 8.41, 9.28]]}}, "density": {"method": "The volume that VASP's r²SCAN+rVV10 gave after the learned potential's quench.", "known_error": "It was 4% from the measured density (root mean square) in 45 oxide glasses and dense films.", "g_per_cm3": 6.0}, "thermal_conductivity": {"method": "Calculated by the harmonic theory of Allen and Feldman, in r²SCAN+rVV10 without spin, by our plane-wave PAW DFT code. That relaxed the cell's atoms again at its volume, to 0.003 eV/Å, and found its force constants by perturbation theory, at 500 eV and Γ. They were interpolated to 4×4×4 wavevectors, with the long-ranged forces of the Born charges. A mode's diffusivity sums its couplings to the others by the heat flux, and we gave that sum's delta function a Gaussian's standard deviation of 1.1 meV, which is four spacings of the lower half of the modes. The modes have Bose–Einstein statistics, and the structure is frozen at every temperature. Anharmonicity, the long free paths of sound waves, any electrons' heat and a film's interfaces are left out.", "known_error": "It usually reads low, and it failed its check on films. For about 55 bulk oxide glasses at room temperature, it gave a median 0.8 of the measured value, and 0.65 to 1.1 for eight in ten. About a quarter of those were measured as diffusivities, which we multiplied by our own heat capacities. For 19 oxide and nitride films the median was 0.8 too, but that range was 0.5 to 1.6, and it predicted the changes between one laboratory's films no better than assuming none. In–Zn and In–Ga–Zn oxides read 0.45 to 0.75, and no oxide of Hf or Zr could be checked. Other temperatures are nearly unchecked, and the cold values can be much lower still, as Si₃N₄'s was at 100 K.", "at_300_k_w_per_m_k": 0.839, "along_x_y_and_z_at_300_k_w_per_m_k": [0.776, 0.892, 0.849], "by_temperature_w_per_m_k": {"100 K": 0.387, "150 K": 0.553, "200 K": 0.679, "250 K": 0.771, "300 K": 0.839, "400 K": 0.925, "500 K": 0.974, "600 K": 1.0}}, "dielectric_response": {"method": "Perturbation theory in r²SCAN+rVV10 by our DFT code, on a shifted 2×2×2 mesh, with the ions' part from the harmonic modes at Γ. One soft mode can dominate that part in a cell.", "known_error": "These weren't themselves checked against measurements. In 356 oxide cells both constants were a median 2% above those of a method in VASP, whose static constant erred by about 25% against measured oxides. That one was 1.6 to 1.8 times too high for five of nine films with much La or Zr, and only 0.4 to 0.6 of the four highest measured constants, those of Nb₂O₅, SrTa₂O₆, LaLuO₃ and a bismuth borate.", "electronic_dielectric_constant": 4.69, "static_dielectric_constant": 23.5, "mean_born_charges_e": {"Hf": 5.27, "La": 4.4, "O": -2.51, "Ti": 4.55}}, "notes_on_the_results": {"remarks": ["One melt gave no quench. The run was lost."]}, "run_times": ["r²SCAN+rVV10 relaxation, perturbation theory with a field and Allen–Feldman sums in our DFT code (103 atoms): 704 s on 16 vCPUs (AMD EPYC)."]}